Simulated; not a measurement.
{"formula": "Y5AuSb2", "space_group": "Pnma", "property": "Mössbauer parameters", "of": {"nucleus": "197Au"}, "method": {"name": "r²SCAN+rVV10", "program": "dft", "known_error": "Those of linear gold(I) were 11 to 38% too small, and those of square-planar gold(III) up to 1.9 mm/s off, most of all where the measured one is near zero. These runs use the DFT code's usual PAW data, as the ground state did."}, "notes": ["The hyperfine field rests on the calculated magnetic order, leaves out its orbital and dipolar parts, which can be as large, and isn't given as a value. It has hardly been tested at this nucleus, and may be several times off.", "Spin–orbit coupling is left out, which can move the gradients at and beside Au and Sb. In our tests it moved some heavy elements' by next to nothing, and Bi's in Bi₂Se₃ by over half.", "The gradients are those of the magnetic state, whose order, uneven filling of the orbitals or slight distortion can give a site a gradient or an asymmetry that the structure's symmetry forbids.", "Where the asymmetry is near 1, the signs and Vzz's axis say little.", "The line was fitted to shifts from −1.47 to +2.45 mm/s, so one outside that range may be further off."], "caution": "The crystal's structure or ground state is in some doubt; see the notes after the results.", "structure": {"cell": {"a": 12.16, "b": 8.992, "c": 8.029}, "sites": [["Y", "4c", 0.0014, 0.25, 0.0394], ["Y", "4c", 0.2167, 0.25, 0.3305], ["Y", "4c", 0.2986, 0.25, 0.8587], ["Y", "8d", 0.0702, 0.0487, 0.6851], ["Au", "4c", 0.4833, 0.25, 0.0866], ["Sb", "8d", 0.1738, 0.5076, 0.0628]], "relaxed_in": "r²SCAN+rVV10", "starting_structure": "a guess, made by putting other elements into another crystal's structure, and relaxing or resizing it with learned potentials"}, "values": {"sites": {"Au": {"isomer_shift_mm_per_s": null, "quadrupole_splitting_mm_per_s": 1.68, "Vzz_1e21_V_per_m2": 14.2, "asymmetry": 0.84, "Vzz_axis": "along b", "contact_hyperfine_field_T": null}}}, "ground_state": {"method": "r²SCAN+rVV10", "program": "dft", "energy_above_hull_meV_per_atom": 2, "magnetic_order": "ferromagnetic", "kind_of_order_is_decided_in_this_method": false}, "notes_on_the_results": {"notes": ["The parameters are for atoms at rest. Velocities are for the γ ray of 77.3 keV. The splitting has the sign of eQVzz, for the ground level's tabulated quadrupole moment Q of +547 mb (Stone, IAEA, INDC(NDS)-0833, 2021).", "At Au the isomer shift comes out as +7.40 mm/s.", "At Au the calculation gives a contact hyperfine field of −6.6 T, counted as positive along the crystal's net spin moment.", "By Löwdin's projections in the DFT code, Au's d orbitals hold 9.47 electrons, and dxy + dx²−y² − (dxz + dyz)/2 − dz² is 0.00, with z along the axis of Vzz. These counts move charge from anions to cations, so they compare only between sites with like neighbours, and to about 0.03 electron. A positive imbalance makes Vzz more positive, but uneven p orbitals, which aren't counted, often outweigh it.", "The isomer shift is against a source in Pt, from the density at the nucleus by a straight line that is fitted to the measured shifts of 12 sites. It misses those by nearly a fifth of their range, so the shift isn't given as a value.", "The remaining notes are on the crystal's structure and ground state.", "The magnetic order is undecided, since the lowest states are too close to rank with confidence. DFT often gives a metal weak moments that the real one lacks, so this one's may not be real."]}, "run_times": {"this_property": ["r²SCAN+rVV10 single point with electric field gradients (32 atoms, 120 k-points, spin-polarised): 3.5 min on 16 vCPUs (Intel Xeon).", "r²SCAN+rVV10 single point with electric field gradients on a coarser k-mesh as a check (32 atoms, 72 k-points, spin-polarised): 3.1 min on 16 vCPUs (Intel Xeon).", "r²SCAN+rVV10 single point (32 atoms, 96 k-points, spin-polarised): 2.1 min on 16 vCPUs (AMD EPYC).", "Together these used 2.3 vCPU-hours."]}}